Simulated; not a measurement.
{"formula": "Li5NBr2", "space_group": "Immm", "property": "large polarons", "method": {"name": "r²SCAN, by Fröhlich's model and Feynman's solution of it, from the band masses, the Born charges and the vibrations at Γ", "program": "dft", "known_error": "In our tests on six simple semiconductors and halides, the electrons' coupling lay within 20% of the value that follows from measurements in five (listed by Devreese, arXiv:cond-mat/0004497) and was half of it in CuCl (whose measured phonon we took from memory), and holes, edges of d or f bands and compounds of Pb, Bi or Po weren't tested."}, "notes": ["Spin–orbit coupling is left out. Where an edge is made of the levels of Br, other than s levels, it can change that carrier's mass severalfold, and the other values change with the mass.", "Masses are in electron masses, at the polar phonons' energy from each band edge, and α is the Fröhlich coupling. The model leaves out short-range forces, which can trap a carrier whatever its α.", "Here k is in the reciprocal vectors of the cell that is given.", "The remaining notes are on the crystal's structure and ground state.", "The gap in r²SCAN is typically 20 to 30% too narrow, by our tests."], "structure": {"cell": {"a": 3.891, "b": 6.02, "c": 11.733}, "sites": [["Li", "2a", 0, 0, 0], ["Li", "8l", 0, 0.2836, 0.3807], ["N", "2b", 0, 0.5, 0.5], ["Br", "4j", 0.5, 0, 0.3259]], "relaxed_in": "r²SCAN", "starting_structure": "a calculated one from the Materials Project"}, "values": {"electron_frohlich_coupling": 1.85, "electron_polaron_binding_meV": 78, "electron_polaron_mass_m_e": 0.54, "hole_frohlich_coupling": 9.43, "hole_polaron_binding_meV": null, "hole_polaron_mass_m_e": null, "mean_longitudinal_polar_phonon_meV": 41}, "ground_state": {"method": "r²SCAN", "program": "dft", "energy_above_hull_meV_per_atom": 0, "magnetic_order": "none"}, "notes_on_the_results": {"notes": ["ε∞ is 3.45 and ε₀ is 7.66, and 1/ε∞ − 1/ε₀, as a mean over directions, is 0.159. The longitudinal polar modes that screen most lie between 20 and 84 meV. One mean stands for them only roughly.", "Electrons, at Γ: the conductivity mass is 0.38, and α uses ⟨√m⟩² = 0.38. Summed over the polar modes, α is 1.85, and with a mean phonon of 41 meV the length √(ħ/2mω) is 15.7 Å. The polaron is bound by 78.0 meV, and its mass is 0.54.", "Holes, at a point near k = (0.48, 0, 0): the conductivity mass is 6.4, and α uses ⟨√m⟩² = 9.6, over 2 bands. Summed over the polar modes, α is 9.43, and with a mean phonon of 41 meV the length √(ħ/2mω) is 3.1 Å. The polaron is bound by 501 meV, and its mass is 1400. With the band's anisotropy, the coupling adds to the polaron's mass, to first order, as α = 15.43 would in a round band. The bands' mixing, which is left out, would make the polaron heavier. By direction and band, the masses run from about 1.9 to 230 or more, so one mass stands for them only roughly. The polaron's binding and mass count as no value, since so strongly coupled a carrier may well trap itself and hop, which a large polaron's model doesn't describe. Many carriers would lie further from the edge than the band was followed, so the conductivity mass and the polaron's mass are rough. Another valley at the zone-boundary point k = (0, 0, 1), 0.11 eV further from the gap, is left out.", "Each band within 0.12 eV of an edge is calculated out to 0.4 Å⁻¹ from it, and interpolated smoothly between the calculated directions. The conductivity mass is from the carriers' mean squared speed in those bands, by Boltzmann's weights. Their kT is set to two fifths of the phonons' energy, so that a parabolic band's current would be carried at that energy.", "For the coupling and the range of masses, a band is taken as a parabola in each direction, which understates α and the polaron's mass where it flattens further out. Where it doesn't reach the phonons' energy, the parabola is fitted where it comes nearest to that, and is rough. In the coupling, a split-off band counts by its Boltzmann factor at 300 K, or is left out if it's over 0.04 eV away and flat in some direction. A polaron's mass is the conductivity mass times the factor that Feynman's whole solution gives for the ellipsoid that best fits its band.", "The remaining notes are on the crystal's structure and ground state.", "An estimate puts this formula's other structure higher. It rests on a stored DFT result in the DFT code's r²SCAN+rVV10, shifted by a fit to the scale of the DFT code's r²SCAN. Only the shift depends on a structure that a learned potential relaxed."]}, "run_times": {"this_property": ["r²SCAN DFPT Γ-point phonons, permittivity and Born charges with their ground state (8 atoms, 120 k-points, further k-points of its own for the field's response): 12 s on 16 vCPUs (Intel Xeon).", "r²SCAN single point with band energies, 6 runs (8 atoms, 64 k-points): from 4 s (bands at 1 k-point) to 11 s (bands at 99 k-points) on 4 vCPUs, summing to 45 s.", "r²SCAN single point with band energies (8 atoms, 64 k-points, bands at 169 k-points): 9 s on 4 vCPUs (Intel Xeon).", "Together these used 6.8 vCPU-minutes."]}}